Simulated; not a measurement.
{"formula": "CoMnTeO6", "space_group": "P4_2nm", "property": "lattice thermal conductivity", "of": {"temperature_K": 300}, "method": {"name": "the phonons' Boltzmann equation with three-phonon, four-phonon and isotope scattering but none by spins, and wave-like tunnelling between branches, on forces from r²SCAN+U", "program": "The DFT code, phono3py 4.13 and FourPhonon 1.3, with our own scripts for the force constants", "known_error": "In our test of r²SCAN near 300 K on 44 crystals that are bonded in three dimensions, it lay typically 13% above single crystals' measured values and 50% above polycrystals', and one in ten was off by a factor of 2. None of those was a metal or a magnet, or held hydrogen."}, "notes": ["The conductivity is a mean over directions, for the perfect lattice as it is at 0 K, whether or not that survives to this temperature.", "The forces are those of the ferromagnetic state that was calculated, at 0 K. Heat that the spins carry is left out, and so is their scattering of phonons. That scattering would lower the lattice's part, above all where the spins are disordered. In our test at 300 K, MnF₂, MnO and MnTe, and NiO and Fe₂O₃ with a U, came out at 0.7 to 1.4 times their measured conductivities, but Cr₂O₃ at 3.4 times.", "The strongest bonds set the cubic forces' share, which says little of a loosely held atom.", "The carriers' medians are weighted by the heat that each mode carries, and that of the free path needn't be the product of the other two. These medians follow whichever modes still carry the heat, so more scattering can raise them.", "Branches are counted from the lowest at each wavevector.", "The phonons' mesh has 405 wavevectors, and a listed mode's share of the heat is that of all its equivalent wavevectors together. The modes nearest Γ also stand for the longer waves that the mesh misses, so their shares, and those of the lowest frequencies, depend on the mesh.", "Tunnelling between branches is in the conductivity, and is left out of the shares of the heat and of the medians.", "The grains' walls are taken to scatter every phonon.", "The crystal is taken as perfectly ordered, and any mixing of its elements on one kind of site, as in a solid solution, would usually lower the conductivity, and greatly if their masses differ widely.", "An element's sites are numbered in the order in which the structure lists them.", "The heat capacity and the diffusivity too are the vibrations' alone.", "Wavevectors q are in the reciprocal axes of the conventional cell.", "The values leave out spin–orbit coupling.", "The remaining notes are on the crystal's structure and ground state.", "In our tests on oxides, the gap in r²SCAN with a U missed measured ones by 0.5 eV on average, and was about as often too wide as too narrow.", "r²SCAN+U can choose the wrong magnetic order, or give one to a crystal that really has none."], "caution": "Some of these results are doubtful; see the notes after them.", "structure": {"cell": {"a": 4.555, "c": 9.032}, "sites": [["Co", "2a", 0, 0, 0], ["Mn", "2a", 0, 0, 0.3306], ["Te", "2a", 0, 0, 0.6674], ["O", "4c", 0.2012, 0.2012, 0.8258], ["O", "4c", 0.1997, 0.1997, 0.1737], ["O", "4c", 0.1871, 0.1871, 0.4979]], "relaxed_in": "r²SCAN+U (U = 2.3 eV on Co and 1.7 eV on Mn)", "starting_structure": "a calculated one from the Alexandria database"}, "values": {"conductivity_W_per_m_K": 24, "conductivity_by_axis_W_per_m_K": {"a": 22, "b": 22, "c": 26}, "isotopically_pure_conductivity_W_per_m_K": 24, "conductivity_in_100_nm_grains_W_per_m_K": 12, "frequency_below_which_heat_is_carried_in_100_nm_grains_cm-1": {"50%": 121, "90%": 244}, "percent_of_heat_by_the_lowest_three_branches_in_100_nm_grains": 61, "lattice_thermal_diffusivity_mm2_per_s": 8.2, "isochoric_heat_capacity_MJ_per_m3_K": 2.9, "heat_carriers": {"median_free_path_nm": 82, "median_speed_km_per_s": 3.9, "median_lifetime_ps": 19, "percent_of_heat_capacity_that_carries_half_the_heat": 1.1}, "frequency_below_which_heat_is_carried_cm-1": {"50%": 91, "90%": 179}, "percent_of_heat_by_frequency_cm-1": {"0 to 50": 18, "50 to 75": 21, "75 to 100": 16, "100 to 125": 17, "125 to 150": 12, "150 to 175": 5, "175 to 200": 2, "200 to 225": 1, "225 to 250": 2, "over 250": 5}, "percent_of_heat_by_branch": {"1": 33, "2": 20, "3": 22, "4": 4, "5": 7, "6": 2, "7 to 54": 12}, "modes_that_carry_the_most_heat": [{"branch": 3, "at": "q = (1/9, 0, 1/5)", "equivalent_wavevectors": 8, "frequency_cm-1": 82, "speed_km_per_s": 7.4, "lifetime_ps": 30, "percent_of_heat": 4.8}, {"branch": 3, "at": "q = (1/9, 0, 0)", "equivalent_wavevectors": 4, "frequency_cm-1": 54, "speed_km_per_s": 6.5, "lifetime_ps": 53, "percent_of_heat": 4.0}, {"branch": 1, "at": "q = (1/9, 0, 0)", "equivalent_wavevectors": 4, "frequency_cm-1": 34, "speed_km_per_s": 4.1, "lifetime_ps": 120, "percent_of_heat": 3.8}, {"branch": 3, "at": "q = (0, 0, 1/5)", "equivalent_wavevectors": 2, "frequency_cm-1": 60, "speed_km_per_s": 8.0, "lifetime_ps": 76, "percent_of_heat": 3.8}, {"branch": 1, "at": "q = (1/9, 0, 1/5)", "equivalent_wavevectors": 8, "frequency_cm-1": 43, "speed_km_per_s": 3.9, "lifetime_ps": 74, "percent_of_heat": 3.2}, {"branch": 1, "at": "q = (1/9, 1/9, 1/5)", "equivalent_wavevectors": 8, "frequency_cm-1": 45, "speed_km_per_s": 3.7, "lifetime_ps": 61, "percent_of_heat": 2.2}, {"branch": 1, "at": "q = (0, 0, 1/5)", "equivalent_wavevectors": 2, "frequency_cm-1": 32, "speed_km_per_s": 4.2, "lifetime_ps": 140, "percent_of_heat": 2.0}, {"branch": 2, "at": "q = (0, 0, 1/5)", "equivalent_wavevectors": 2, "frequency_cm-1": 32, "speed_km_per_s": 4.2, "lifetime_ps": 140, "percent_of_heat": 2.0}], "heat_capacity_weighted_anharmonic_linewidth_percent_of_frequency": 0.8, "cubic_forces_at_classical_thermal_displacements_percent_of_harmonic": 14, "four_phonon_percent_of_heat_carrying_phonons_scattering": 3, "tunnelling_percent_of_conductivity": 1}, "ground_state": {"method": "r²SCAN+U", "program": "dft", "energy_above_hull_meV_per_atom": 0, "magnetic_order": "ferromagnetic"}, "notes_on_the_results": {"notes": ["The force constants were fitted to the forces in 78 randomly displaced supercells, without the long-range forces of Born charges, which couldn't be calculated.", "The conductivity would be 3% higher without four-phonon scattering, and 1% higher in the relaxation-time approximation.", "Our own correction for the longest sound waves, which phono3py's mesh samples poorly, gives 14% of the conductivity.", "By the fitted force constants, the lowest optical mode at Γ is 120 cm⁻¹, moving the atoms mostly perpendicular to c, with 100% of its kinetic energy on O (40% on O2 and 36% on O1); and the lowest mode of the waves that double the cell, at Z, is 75 cm⁻¹, moving the atoms mostly perpendicular to c, with 41% of its kinetic energy on Te, 26% on O, 18% on Co and 16% on Mn. A mode can be low because its atoms are heavy, so these shares needn't show which atom is held most loosely.", "A separate calculation of its harmonic spectrum, by frozen waves, found no imaginary mode at its own wavevectors.", "The remaining notes are on the crystal's structure and ground state.", "The gap depends on the magnetic order: on the k-points of the final runs in r²SCAN+U, an order with opposed spins at +15.7 meV per Co or Mn atom has a gap about 0.5 eV wider than the given order's."]}, "run_times": {"this_property": ["Drawing of randomly displaced supercells: 3 s on 4 vCPUs (AMD EPYC).", "r²SCAN+U single point, 82 runs (spin-polarised): from 25 s (54 atoms, 12 k-points) to 3.0 min (90 atoms, 3×3×3 k-mesh) on 16 vCPUs (AMD EPYC), summing to 83 min.", "PBEsol+U single point, 13 runs (18 atoms, spin-polarised): from 11 s (32 k-points, light settings) to 47 s (256 k-points) on 4 vCPUs (AMD EPYC), summing to 4.4 min.", "PBEsol+U single point (18 atoms, 486 k-points, spin-polarised): 20 s on 16 vCPUs (AMD EPYC).", "PBEsol+U search for the lowest filling of the orbitals, 2 runs (18 atoms, 18 k-points, spin-polarised, light settings): 12 to 32 s each on 4 vCPUs (AMD EPYC).", "PBEsol+U relaxation (18 atoms, 100 k-points, spin-polarised, 6 steps): 17 s on 16 vCPUs (AMD EPYC).", "PBEsol+U single point with band energies, 3 runs (18 atoms, 486 k-points, spin-polarised): from 21 s (bands at 3 k-points) to 26 s (bands at 124 k-points) on 16 vCPUs (AMD EPYC), summing to 71 s.", "phono3py and FourPhonon, phonon Boltzmann transport with three-phonon scattering and randomly sampled four-phonon processes, after a fit of force constants to given forces (18 atoms, 405 three-phonon q-points): 3.6 min on 16 vCPUs (AMD EPYC).", "Together these used 24 vCPU-hours."]}}